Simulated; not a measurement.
{"formula": "Na3US4", "space_group": "Cmmm", "property": "band gap", "method": {"name": "HSE06, without phonons or spin–orbit coupling", "program": "dft", "known_error": "We have no test on such magnets, and in our tests on four magnetic dioxides of actinides HSE06 missed the measured gap by 0.3 eV on average."}, "notes": ["Whether the gap is direct is judged in the zone of the magnetic cell, which is twice as large as the crystal's primitive cell and folds its bands.", "Spin–orbit coupling, which is left out, splits a partly filled f shell, and may change this gap markedly.", "The remaining notes are on the crystal's structure and ground state.", "A partly filled 5f shell has several states in r²SCAN, and a calculation can end in one that is up to 0.1 eV per atom above the lowest, with another gap and another ranking of the magnetic orders.", "The ground state's moments on uranium are the spins alone, without the orbital moments that spin–orbit coupling brings. The real moments on uranium, and their order, may be quite different, or they may vanish.", "r²SCAN puts the filled 5f levels of uranium too high and the empty ones too low, so the real gap may be much wider than r²SCAN's.", "r²SCAN can choose the wrong magnetic order, or give one to a crystal that really has none."], "caution": "The crystal's structure or ground state is in some doubt; see the notes after the results.", "structure": {"cell": {"a": 8.026, "b": 11.157, "c": 4.047}, "sites": [["Na", "2a", 0, 0, 0], ["Na", "4f", 0.25, 0.25, 0.5], ["U", "2b", 0.5, 0, 0], ["S", "4h", 0.2749, 0, 0.5], ["S", "4i", 0, 0.2735, 0]], "relaxed_in": "r²SCAN", "starting_structure": "a calculated one, made by putting other elements into a structure from the Materials Project or the Crystallography Open Database and relaxing it with the learned potential PET-OMat"}, "values": {"band_gap_eV": 2.3, "gap_type": "indirect", "least_direct_gap_eV": 2.4, "band_gap_with_spin_orbit_eV": null}, "ground_state": {"method": "r²SCAN", "program": "dft", "energy_above_hull_meV_per_atom": 27, "band_gap_eV": 1.08, "band_gap_with_spin_orbit_eV": 0.81, "magnetic_order": "antiferromagnetic"}, "notes_on_the_results": {"notes": ["HSE06 with spin–orbit coupling isn't set up here for magnets. The change that the coupling makes in r²SCAN would leave a gap of 2.04 eV, but what it does to this partly filled shell there needn't hold in HSE06.", "The remaining notes are on the crystal's structure and ground state.", "The crystal lies 27 meV per atom above another structure of this formula, one from Alexandria in space group P2/c."]}, "run_times": {"this_property": ["HSE06 single point with band energies, 3 runs (16 atoms, 3×3×3 k-mesh, spin-polarised): from 2.5 min to 8.4 min (both of those: bands at 6 k-points) on 16 vCPUs, summing to 15 min.", "PBEsol+U single point, 2 runs (16 atoms, 8 k-points, spin-polarised): 11 to 13 s each on 4 vCPUs (Intel Xeon).", "PBEsol+U search for the lowest filling of the orbitals (16 atoms, 8 k-points, spin-polarised, light settings): 16 s on 4 vCPUs (Intel Xeon).", "Together these used 4.0 vCPU-hours."]}}